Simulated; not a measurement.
{"formula": "Cr2Mn4Zn3N3", "space_group": "C2/c", "property": "magnetic ground state among collinear orders", "method": {"name": "r²SCAN", "program": "dft", "known_error": "On metals of V to Ni other than oxides and halides in our tests, it told rightly whether a magnet has a net moment or is an antiferromagnet in 82 of 96, made strong magnets' net moments 14% too large on average, and gave moments to 13 of 22 that have no magnetic order. Its competing phases and elements may have used any of our builds. Put on one zero, their energies agreed within 0.13 meV per atom in nine of ten, but about one magnetic run in fifty ended in another state."}, "notes": ["The moments are spins alone, and a site's is that within a sphere whose radius is about 0.4 of its atom's shortest bond.", "A label such as Mn1 counts that element's sites, in the structure's order.", "Plain r²SCAN's moments in the antiferromagnetic metals that we tested were about right where the measured ones are large, but 1 to 2 μB too high where those are about 2 μB or less. Plain r²SCAN also gives moments, small or large, to many metals that have no magnetic order.", "r²SCAN's large moments on Mn made several metals' volumes over 5% too large in our tests."], "caution": "Some of these results are doubtful; see the notes after them.", "values": {"magnetic_order": "antiferromagnetic", "kind_of_order_is_decided_in_this_method": true, "net_moment_μB_per_formula_unit": 0.0, "site_moments_μB": {"Cr": [2.34, -2.34], "Mn1": [3.21, -3.21], "Mn2": [3.2, -3.2], "Zn1": [0.06, -0.06], "Zn2": [0.06, -0.06]}, "list_of_orders": [{"order": "the ground state's order (spins opposed in all of the Mn1–Mn1 pairs at 2.85 Å, 1/3 of the Mn1–Mn2 pairs at 2.86 Å, 2/3 of the Cr–Mn1 pairs at 2.86 Å, all at 2.90 Å, none of the Mn1–Mn2 pairs at 2.91 Å, all of the Cr–Cr pairs at 4.01 Å, all of the Mn1–Mn2 pairs at 4.06 Å and all of the Mn1–Mn1 pairs at 4.08 Å)", "energy_meV_per_magnetic_atom": -251}, {"order": "Cr opposed to Mn (spins opposed in none of the Mn1–Mn1 pairs at 2.85 Å, none of the Mn1–Mn2 pairs at 2.86 Å, all of the Cr–Mn1 pairs at 2.86 Å, all at 2.90 Å, none of the Mn1–Mn2 pairs at 2.91 Å, none of the Cr–Cr pairs at 4.01 Å, none of the Mn1–Mn2 pairs at 4.06 Å and none of the Mn1–Mn1 pairs at 4.08 Å)", "energy_meV_per_magnetic_atom": -223}, {"order": "spins opposed in all of the Mn1–Mn1 pairs at 2.85 Å, 2/3 of the Mn1–Mn2 pairs at 2.86 Å, 1/3 of the Cr–Mn1 pairs at 2.86 Å, all at 2.90 Å, all of the Mn1–Mn2 pairs at 2.91 Å, none of the Cr–Cr pairs at 4.01 Å, none of the Mn1–Mn2 pairs at 4.06 Å and none of the Mn1–Mn1 pairs at 4.08 Å", "energy_meV_per_magnetic_atom": -197}, {"order": "spins opposed in none of the Mn1–Mn1 pairs at 2.85 Å, 1/3 of the Mn1–Mn2 pairs at 2.86 Å, 2/3 of the Cr–Mn1 pairs at 2.86 Å, all at 2.90 Å, all of the Mn1–Mn2 pairs at 2.91 Å, all of the Cr–Cr pairs at 4.01 Å, all of the Mn1–Mn2 pairs at 4.06 Å and all of the Mn1–Mn1 pairs at 4.08 Å", "energy_meV_per_magnetic_atom": -186}, {"order": "parallel spins", "energy_meV_per_magnetic_atom": 0}]}, "structure": {"cell": {"a": 8.572, "b": 4.991, "c": 13.614, "beta": 102.23}, "sites": [["Cr", "8f", 0.0559, 0.085, 0.9125], ["Mn", "8f", 0.1122, 0.4197, 0.0882], ["Mn", "8f", 0.2196, 0.4139, 0.4117], ["Zn", "4e", 0, 0.5844, 0.25], ["Zn", "8f", 0.1661, 0.0826, 0.2493], ["N", "4c", 0.25, 0.25, 0], ["N", "8f", 0.0805, 0.2415, 0.4999]], "relaxed_in": "r²SCAN", "starting_structure": "a calculated one from the Open Quantum Materials Database"}, "ground_state": {"method": "r²SCAN", "program": "dft", "energy_above_hull_meV_per_atom": 69}, "notes_on_the_results": {"notes": ["By their coarse meshes of k-points, the list's energies can be several meV off.", "Spins are opposed in all of the Mn1–Mn1 pairs at 2.85 Å and in 1/3 of the Mn1–Mn2 pairs at 2.86 Å. The pairs that N bridges at over 140° are Cr–N–Cr at 4.01 Å (180°), all opposed; Cr–N–Mn at 4.05 Å (178°), all parallel; and Mn–N–Mn at 4.06 to 4.10 Å (176 to 180°), all opposed.", "This is the lowest state found from 88 collinear starts. The list's distances and energies, per Cr or Mn atom, are from rougher runs with fewer k-points, on one structure close to the final one. With the two compared states relaxed and with the full k-points, this state lies 214 meV per Cr or Mn atom below parallel spins. The list leaves out further states, from −183 up."]}}